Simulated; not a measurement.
{"formula": "Sc2CoGa", "space_group": "Fm-3m", "property": "optical response and colour of a metal", "method": {"name": "r²SCAN", "program": "dft", "known_error": "In our tests on 21 metals, its reflectance near 633 nm missed the measured one by 4 percentage points in the median, but by 19 to 28 in copper, TiN and AuAl₂, and in an earlier test by 38 in VN."}, "notes": ["The spectrum is that of independent particles, without local fields or spin–orbit coupling. The free electrons' damping isn't calculated, but taken as 0.1 eV. The transitions between bands are smeared by 0.1 eV, and their lifetimes, which would smooth peaks and dips, are left out.", "A reflectance is a flat surface's at normal incidence, and the colour is that of its mirror reflection in daylight. They and ε are means over polarisations. The film is free-standing and has that mean ε, and the sunlight is AM1.5G. The sphere is far smaller than the wavelength, and a value for a range is a mean over photon energy.", "These are the figures of the magnetic order that is given, and can change much with that order. The plasma energy and colour can be far off if the moments are false. Its magnetic order, with its orbitals, has less symmetry than the structure, and so adds to any difference between polarisations. Domains, or warmth, would average that part out.", "The lowest plasmon is taken as the first energy at which ε₁ rises through zero with an ε₂ under 2, or under 5 if that zero is sharp. The strongest peak of energy loss can lie far higher. Over 8 eV ε₁ often grazes zero, so the plasmon can be many eV wide, and another zero could have counted. Its energy hasn't been tested against measurement.", "The remaining notes are on the crystal's structure and ground state.", "r²SCAN puts the magnetic metals Cr, Fe and Co too low in energy beside many of their compounds, so one that has been made can seem unstable, most of all where that element is among its competing phases.", "r²SCAN can give a metal moments that are too large, or that the real one lacks, and can choose the wrong order."], "values": {"unscreened_plasma_energy_of_free_electrons_eV": 1.96, "lowest_plasmon_eV": 13.84, "interband_onset_eV": null, "reflectance_percent": {"450 nm": 48, "550 nm": 49, "633 nm": 50, "650 nm": 49}, "permittivity_at_633_nm": {"ε1": 8.6, "ε2": 21}, "interband_ε2": {"0.5 eV": 50, "0.75 eV": 29, "1 eV": 34, "1.25 eV": 20, "1.5 eV": 15, "2 eV": 21, "3 eV": 14, "5 eV": 8.8}, "colour_CIELAB": {"L*": 76, "a*": 0, "b*": 1, "C*": 1}, "sunlight_absorbed_by_an_opaque_piece_percent": 49, "daylight_through_a_10_nm_film_percent": 23, "width_of_hyperbolic_range_eV": null, "absorption_of_a_small_sphere_in_water_um2_per_um3": {"400 to 700 nm": 13, "700 to 1350 nm": 5.8}, "mean_interband_ε2_from_800_to_2500_nm": 27}, "structure": {"cell": {"a": 6.533}, "sites": [["Sc", "8c", 0.25, 0.25, 0.25], ["Co", "4a", 0, 0, 0], ["Ga", "4b", 0.5, 0.5, 0.5]], "relaxed_in": "r²SCAN", "starting_structure": "a calculated one from the Alexandria database"}, "ground_state": {"method": "r²SCAN", "program": "dft", "energy_above_hull_meV_per_atom": 20, "magnetic_order": "antiferromagnetic"}, "notes_on_the_results": {"notes": ["The mean ε₁ first rises through zero at 0.64 eV, but with an ε₂ of 35 that is too damped to count as a plasmon. The lowest zero that is sharp, or has little loss, is the plasmon at 13.84 eV.", "Up to 8 eV, the mean ε₂ of the transitions between bands has a local peak of 21 at 2.0 eV. It is already over 1 at 0.3 eV, the lowest energy that is looked at, so no onset is given. A clear window, in which it stays under 1 just above the plasmon, is looked for only where the plasmon lies under 5 eV.", "Between 0.5 and 5 eV, a small sphere of it in water absorbs with its most prominent peak at 1.39 eV, where its cross-section for each volume is 7.8 μm² per μm³ and ε is 3.8 + 14i for the polarisation that absorbs most. By 5 eV that cross-section has risen further, to 61. The sphere's plasmon needs ε₁ near −3.5 and a small ε₂.", "From 0.53 eV to 0.71 eV, ε₁ is negative for one polarisation and positive for another, and that is the widest of several such stretches. But to count as hyperbolic it has to be larger in size than ε₂ in both, and no such range is 0.05 eV wide. Within that stretch it comes nearest at 0.67 eV, where ε is −4.5 + 27i at 55° from a and 5.0 + 36i at 38° from c.", "The order of its spins splits polarisations that the structure makes alike, so its contrast between polarisations and any hyperbolic range may owe something to that order, and aren't given as values.", "The remaining notes are on the crystal's structure and ground state.", "The crystal lies 20 meV per atom above another structure of this formula, one from Alexandria in space group P4/mmm."]}, "run_times": {"this_property": ["r²SCAN single point with independent-particle optics (8 atoms, 1,728 k-points, 125 bands, k·p interpolation between the k-points, spin-polarised): 91 s on 16 vCPUs (AMD EPYC)."]}}